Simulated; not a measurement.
{"formula": "BaSr2F8", "space_group": "Cm", "property": "orbital make-up of the electronic states", "method": {"name": "r²SCAN, with Löwdin's projections of the states", "program": "our DFT code", "known_error": "In our tests on 61 crystals, our DFT code and VASP agreed within 0.05 eV on a centre and 1 point on a share nine times in ten, but another choice of orbitals often changes a share by 10 to 60% of itself, and typically moves a centre by 0.1 eV, or by 0.3 for an early metal's d and 0.7 for a metal's p."}, "notes": ["Our DFT code projects the states on free atoms' orbitals, made orthogonal by Löwdin's method, and our own script averages over energy, so counts and shares are approximate.", "A shell's centre is the mean energy of the middle 80% of its filled states, over all its element's atoms, and its marks are the means around their 10% and 90% points. Its count includes its share of the bonds, so a formally empty shell has one too.", "What a shell has below the lowest energy that is counted, as in the 2s bands of N, O and F, is left out, so its count can be short.", "Energies are from the valence-band top, and states are counted down to −12 eV, or −17 for Ba 5p. A shell may have gaps between its marks, so its centre is a mean and needn't be a level. Weight in a distant band can pull a mark far out, and the centre too.", "The shares of the highest filled and the lowest empty state are means over any states that are degenerate with them. Those within 0.3 eV can differ, since a flatter band nearby can outweigh that state.", "The rest of the states lies in shells that aren't named, such as most elements' outer s, or in no orbital, as between the atoms. Most metals' empty p shells aren't projected on, so their neighbours' counts and shares take in part of that weight.", "The empty d shells of Ba and Sr are projected on for the shares, and not for the counts.", "The d shells of Ba and Sr are wide enough to take in part of the neighbours' states, so their weight in the filled states can be too high.", "These states are calculated without spin–orbit coupling, which would split Ba 5p.", "The remaining notes are on the crystal's structure and ground state.", "Where the moments lie on non-metals, the gap in r²SCAN can be far narrower than a hybrid functional's.", "r²SCAN can choose the wrong magnetic order, or give one to a crystal that really has none."], "caution": "The crystal's structure or ground state is in some doubt; see the notes after the results.", "structure": {"cell": {"a": 7.484, "b": 11.057, "c": 4.269, "beta": 95.5}, "sites": [["Ba", "2a", 0, 0, 0], ["Sr", "4b", 0.0413, 0.316, 0.4927], ["F", "2a", 0.4524, 0, 0.1429], ["F", "2a", 0.6298, 0, 0.838], ["F", "4b", 0.0985, 0.2299, 0.0045], ["F", "4b", 0.2333, 0.0885, 0.5423], ["F", "4b", 0.3563, 0.3666, 0.479]], "relaxed_in": "r²SCAN", "starting_structure": "a calculated one from the Alexandria database"}, "values": {"filled_shells": {"Ba 5p": {"electrons_per_atom": 6.0, "centre_eV": -8.37, "lower_mark_eV": -8.5, "upper_mark_eV": -7.4}, "F 2p": {"electrons_per_atom": 5.6, "centre_eV": -1.28, "lower_mark_eV": -3.0, "upper_mark_eV": -0.3}}, "shares_within_0.3_eV_of_the_valence_band_top_percent": {"F 2p": 97, "Sr 4d": 1, "the rest": 2}, "shares_within_0.3_eV_of_the_conduction_band_bottom_percent": {"F 2p": 96, "Sr 4d": 2, "the rest": 2}, "shares_of_the_highest_filled_state_percent": {"F 2p": 97, "the rest": 2}, "shares_of_the_lowest_empty_state_percent": {"F 2p": 95, "Sr 4d": 2, "the rest": 3}, "other_spins_edge_below_the_valence_band_top_eV": 0.04, "other_spins_edge_above_the_conduction_band_bottom_eV": 6.7, "top_and_bottom_have_opposite_spins": false}, "ground_state": {"method": "r²SCAN", "program": "our DFT code", "energy_above_hull_meV_per_atom": 71, "magnetic_order": "ferromagnetic", "kind_of_order_is_decided_in_this_method": false}, "notes_on_the_results": {"notes": ["The highest energy at which Ba 5p holds most of the states is −8.21 eV, and the next band begins 3.35 eV above that.", "The remaining notes are on the crystal's structure and ground state.", "The magnetic order is undecided, since the lowest states are too close to rank with confidence."]}, "run_times": {"this_property": ["Our DFT code, r²SCAN single point with density of states, 2 runs (11 atoms, 96 k-points, 1,053-point k-mesh for the density of states, spin-polarised): 65 to 70 s each on 16 vCPUs (AMD EPYC).", "Of these, the runs added for the analysis of the shells (methods run: r²SCAN) used 19 vCPU-minutes.", "Of these, the runs added for the analysis of the band edges (methods run: r²SCAN) used 17 vCPU-minutes.", "A calculation may also rest on runs that weren't added for it."]}}